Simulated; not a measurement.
{"formula": "Hf3Co2NiGa3", "space_group": "P-62m", "property": "magnetic moments under pressure", "method": {"name": "r²SCAN, from cells of slightly less and more volume with the shape and atoms relaxed, at 0 K", "program": "dft", "known_error": "In our tests of r²SCAN on three strongly magnetic metals, the net moment's fall with pressure was within 12% of the measured one in two of them, but three times too small in YFe₂, and in 29 crystals whose d ln m/d ln V was 1 or more, another meta-GGA found no magnetic order in half, and typically differed by a factor of two in the rest."}, "notes": ["The values leave out spin–orbit coupling.", "The remaining notes are on the crystal's structure and ground state.", "r²SCAN can give a metal moments that are too large, or that the real one lacks, and can choose the wrong order."], "values": {"log_moment_slope_with_log_volume": 3.2, "hydrostatic_bulk_modulus_GPa": 159}, "structure": {"cell": {"a": 6.939, "c": 3.248}, "sites": [["Hf", "3f", 0.4014, 0, 0], ["Co", "2d", "1/3", "2/3", 0.5], ["Ni", "1a", 0, 0, 0], ["Ga", "3g", 0.736, 0, 0.5]], "relaxed_in": "r²SCAN", "starting_structure": "a calculated one from the Open Quantum Materials Database"}, "ground_state": {"method": "r²SCAN", "program": "dft", "energy_above_hull_meV_per_atom": 0, "magnetic_order": "antiferromagnetic"}, "notes_on_the_results": {"notes": ["With 2% less and more volume (steps of 0.02 in ln V), and the shape and atoms relaxed, in the same magnetic order, the pressure changes by +3.32 and −3.04 GPa, which is a bulk modulus of 159 GPa. Each 1% of volume changes a by 0.29% and c by 0.42%.", "The integral of the spin density's size, which is 0.26 μB per atom, changes by −6.37% when squeezed and by +6.42% when stretched, so d ln m/d ln V is 3.20."]}, "run_times": {"this_property": ["r²SCAN relaxation in a fixed cell, 5 runs (9 atoms, 735 k-points, spin-polarised): from 20 s (1 step) to 54 s (4 steps) on 16 vCPUs (AMD EPYC), summing to 3.1 min."]}}